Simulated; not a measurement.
{"formula": "Nb12ZnSn3", "space_group": "Pmmm", "property": "orbital make-up of the electronic states", "method": {"name": "r²SCAN, with Löwdin's projections of the states", "program": "our DFT code", "known_error": "In our tests on 61 crystals, our DFT code and VASP agreed within 0.05 eV on a centre and 1 point on a share nine times in ten, but another choice of orbitals often changes a share by 10 to 60% of itself, and typically moves a centre by 0.1 eV, or by 0.3 for an early metal's d and 0.7 for a metal's p."}, "notes": ["Our DFT code projects the states on free atoms' orbitals, made orthogonal by Löwdin's method, and our own script averages over energy, so counts and shares are approximate.", "A shell's centre is the mean energy of the middle 80% of its filled states, over all its element's atoms, and its marks are the means around their 10% and 90% points. Its count includes its share of the bonds, so a formally empty shell has one too.", "In our tests against measurement (in arXiv:1505.05245 and arXiv:2007.11150), r²SCAN put the d states of Zn and Cd 1.6 to 3.2 eV too high.", "Energies are from the Fermi level, and states are counted down to −17 eV. A shell may have gaps between its marks, so its centre is a mean and needn't be a level. Weight in a distant band can pull a mark far out, and the centre too.", "Densities of states are of both spins, and are converged to about 5%, except beside narrow peaks and in dips. Those at the Fermi level are averaged over about 0.1 eV, so beside a steep edge they take in its tail.", "The rest of the states lies in shells that aren't named, such as most elements' outer s, or in no orbital, as between the atoms. Most metals' empty p shells aren't projected on, so their neighbours' counts and shares take in part of that weight.", "These states are calculated without spin–orbit coupling, which would split Sn 5p."], "values": {"filled_shells": {"Nb 4d": {"electrons_per_atom": 4.3, "centre_eV": -1.82, "lower_mark_eV": -4.1, "upper_mark_eV": -0.3}, "Zn 3d": {"electrons_per_atom": 9.9, "centre_eV": -6.94, "lower_mark_eV": -7.0, "upper_mark_eV": -6.9}, "Sn 5s": {"electrons_per_atom": 1.2, "centre_eV": -8.4, "lower_mark_eV": -9.0, "upper_mark_eV": -5.6}, "Sn 5p": {"electrons_per_atom": 2.8, "centre_eV": -3.25, "lower_mark_eV": -4.7, "upper_mark_eV": -1.0}}, "states_at_the_fermi_level_per_eV_per_atom": 1.44, "mean_states_per_eV_per_atom_in_ranges_from_the_fermi_level": {"−1.5 to 0 eV": 0.99, "−0.3 to 0 eV": 1.2, "0 to 0.3 eV": 1.19, "0 to 1.5 eV": 0.57}, "shares_at_the_fermi_level_percent": {"Nb 4d": 85, "Sn 5p": 5, "the rest": 10}, "states_at_the_fermi_level_per_eV_per_atom_of_its_element": {"Nb 4d": 1.63, "Zn 3d": 0.067, "Sn 5s": 0.034, "Sn 5p": 0.38}}, "structure": {"cell": {"a": 5.272, "b": 5.259, "c": 10.544}, "sites": [["Nb", "2i", 0.2589, 0, 0], ["Nb", "2j", 0.2441, 0, 0.5], ["Nb", "2r", 0, 0.5, 0.1194], ["Nb", "2r", 0, 0.5, 0.3721], ["Nb", "4v", 0.5, 0.2518, 0.2432], ["Zn", "1f", 0.5, 0.5, 0], ["Sn", "1h", 0.5, 0.5, 0.5], ["Sn", "2q", 0, 0, 0.2498]], "relaxed_in": "r²SCAN", "starting_structure": "a calculated one from the Alexandria database"}, "ground_state": {"method": "r²SCAN", "program": "our DFT code", "energy_above_hull_meV_per_atom": 35, "magnetic_order": "none"}, "notes_on_the_results": {"notes": ["Within 1.5 eV of the Fermi level the density of states, per eV and atom and averaged over about 0.1 eV, is highest (1.45) at +0.05 eV. It stays above half of that from −0.78 to +0.28 eV. Within 1.5 eV of the Fermi level it is lowest (0.27) at +0.50 eV."]}, "run_times": {"this_property": ["Our DFT code, r²SCAN single point with density of states (16 atoms, 196 k-points, 1,183-point k-mesh for the density of states): 37 s on 16 vCPUs (AMD EPYC)."]}}